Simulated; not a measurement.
{"formula": "SrCoRhP2", "space_group": "I-4m2", "property": "magnetic ground state among collinear orders", "method": {"name": "r²SCAN", "program": "dft", "known_error": "On metals of V to Ni other than oxides and halides in our tests, it told rightly whether a magnet has a net moment or is an antiferromagnet in 82 of 96, made strong magnets' net moments 14% too large on average, and gave moments to 13 of 22 that have no magnetic order. Its competing phases and elements may have used any of our builds. Put on one zero, their energies agreed within 0.13 meV per atom in nine of ten, but about one magnetic run in fifty ended in another state."}, "notes": ["The moments are spins alone, and a site's is that within a sphere whose radius is about 0.4 of its atom's shortest bond.", "r²SCAN puts the magnetic metals Cr, Fe and Co too low in energy beside many of their compounds, so one that has been made can seem unstable, most of all where that element is among its competing phases.", "Plain r²SCAN's moments in the antiferromagnetic metals that we tested were about right where the measured ones are large, but 1 to 2 μB too high where those are about 2 μB or less. Plain r²SCAN also gives moments, small or large, to many metals that have no magnetic order."], "caution": "Some of these results are doubtful; see the notes after them.", "values": {"magnetic_order": "antiferromagnetic", "kind_of_order_is_decided_in_this_method": true, "net_moment_μB_per_formula_unit": 0.0, "site_moments_μB": {"Co": [1.17, -1.17]}, "list_of_orders": [{"order": "the ground state's order (spins opposed in all of the Co–Co pairs at 3.91 Å and half at 6.41 Å)", "energy_meV_per_magnetic_atom": -39}, {"order": "parallel spins (0.9 μB on Co)", "energy_meV_per_magnetic_atom": 0}, {"order": "spins opposed in none of the Co–Co pairs at 3.91 Å and all at 6.41 Å (0.9 μB on Co)", "energy_meV_per_magnetic_atom": 7.0}, {"order": "spins opposed in half of the Co–Co pairs at 3.91 Å and half at 6.41 Å (0.9 μB on Co)", "energy_meV_per_magnetic_atom": 93}]}, "structure": {"cell": {"a": 3.913, "c": 11.583}, "sites": [["Sr", "2a", 0, 0, 0], ["Co", "2c", 0, 0.5, 0.25], ["Rh", "2d", 0, 0.5, 0.75], ["P", "4e", 0, 0, 0.3519]], "relaxed_in": "r²SCAN", "starting_structure": "a calculated one from the Alexandria database"}, "ground_state": {"method": "r²SCAN", "program": "dft", "energy_above_hull_meV_per_atom": 42}, "notes_on_the_results": {"notes": ["By their coarse meshes of k-points, the list's energies can be several meV off.", "Spins are opposed in all of the Co–Co pairs at 3.91 Å and in none at 5.53 Å. The spins form alternating (110) layers, 2.8 Å apart.", "This is the lowest state found from five collinear starts. The list's distances and energies, per Co, are from rougher runs with fewer k-points, on the structure relaxed from parallel spins. With the two compared states relaxed and with the full k-points, this state lies 42 meV per Co below parallel spins. The list leaves out the state without moments, which lies at +143."]}}